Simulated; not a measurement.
{"molecule": "AgF2", "what": "The cross section and rate for the ionisation of silver difluoride by electrons, with its polarisability, in the gas", "formula": "AgF2", "about": "Each species is calculated as one molecule in vacuum, in its lowest form found. Molecules are chosen to fill series, and some have never been made.", "series": ["The ions of MF2, in the gas"], "method": {"structure": "The lowest form found of the neutral, a doublet, from starts that the learned potential OrbMol-v2 proposed. It was relaxed in ωB97X-D3(BJ), in PySCF.", "cross_section": "The binary-encounter-Bethe (BEB) model of Kim and Rudd (Phys. Rev. A 50, 3954), a formula with no fitted constant, on the binding and kinetic energies of Hartree–Fock orbitals from PySCF 2.15.1. Those are in def2-TZVP. The level with the largest share (80%) of the orbital that ωB97X-D3(BJ)'s ion lacks is moved to ωB97M-V's vertical ionisation energy, as is any that lies above that, and the others keep Hartree–Fock's energies, which are often too deep. The rates depend strongly on those levels, so they're rougher than the peak. It's the total over all the ions that a collision gives, but leaves out excitation followed by autoionisation. Orbitals of like energies are listed together. Atoms beyond Ne have that basis uncontracted, and SBKJC core potentials, after Huo and Kim (Chem. Phys. Lett. 319, 576). Ionisation from those cores is left out.", "on_G₀W₀'s_levels": "The same sum, on ωB97X-D3(BJ)'s orbitals in that basis, with their binding energies from PySCF's G₀W₀ (density-fitted, by analytic continuation), and with no level moved. Each estimates a band of the photoelectron spectrum, without spin–orbit coupling, though beyond about 20 eV a real band often breaks up into satellites. Levels that DFT puts deeper than 40 eV only keep DFT's energies, and are marked so. A level's make-up is Löwdin's, in the free atoms' orbitals. Each spin has levels of its own, which only roughly stand for the ion's multiplets.", "dipole_and_polarisability": "ωB97M-V without its VV10 term, in PySCF, with all electrons in x2c-TZVPPall and diffuse functions. The polarisability is the electronic part alone, from the dipole in small static fields."}, "checks_against_measurements": ["On 1 measured peak cross section of a transition metal's compound, BEB on Hartree–Fock's levels is off by 0.30 Å² (2.0%), but that is too few to judge. BEB on G₀W₀'s levels is off by 9.7%.", "The rates, and the cross sections away from the peak, aren't checked.", "On 23 measured first photoelectron bands of transition metals' compounds (mostly closed shells), G₀W₀ is off by a mean of 0.25 eV (2.6%) and at most 0.7 eV, which passes the limit of 5% that was set beforehand. Their deeper levels aren't checked.", "On 16 measured polarisabilities (of hydrides, halides, three metallocenes and OsO4), ωB97M-V is off by a mean of 0.31 Å³ (3.6%), which passes the limit of 6% that was set beforehand, as do its trends. It had no case like this one, so this counts as unchecked."], "vertical_ionisation_energy_eV": {"ωB97M-V": 12.48, "PBE0-D3(BJ)": 12.26, "r²SCAN-D4": 11.9, "B2GP-PLYP-D3(BJ)": 12.86, "CCSD(T)": 12.79}, "Hartree–Fock_orbitals_[binding_eV,kinetic_eV,electrons]": [[14.8, 81.2, 2], [14.8, 92.3, 2, "moved to the ionisation energy"], [14.9, 91.9, 2], [15.8, 81.3, 5], [17.4, 76.0, 1], [18.3, 97.0, 2], [19.3, 96.8, 2], [19.9, 91.5, 4], [21.5, 92.2, 1], [40.3, 105.1, 4], [78.6, 76.3, 3], [80.7, 76.3, 3], [121.6, 50.9, 2], [713.3, 1013.4, 4]], "BEB_cross_section_Å²": {"15 eV": 0.107, "20 eV": 0.901, "30 eV": 2.79, "50 eV": 4.82, "70 eV": 5.67, "100 eV": 6.1, "200 eV": 5.68, "500 eV": 3.82, "1000 eV": 2.45}, "its_peak": {"eV": 116, "Å²": 6.13}, "BEB_rate_coefficient_for_Maxwellian_electrons_m³_per_s": {"kT = 2 eV": {"value": 2.3e-17, "with_the_methods'_highest_and_lowest_ionisation_energies": [2.1e-17, 2.8e-17]}, "kT = 3 eV": {"value": 3.3e-16, "with_the_methods'_highest_and_lowest_ionisation_energies": [3.1e-16, 3.7e-16]}, "kT = 5 eV": {"value": 3.5e-15, "with_the_methods'_highest_and_lowest_ionisation_energies": [3.4e-15, 3.7e-15]}, "kT = 10 eV": {"value": 2.6e-14, "with_the_methods'_highest_and_lowest_ionisation_energies": [2.6e-14, 2.7e-14]}}, "on_G₀W₀'s_levels": {"G₀W₀_levels_[binding_eV,kinetic_eV,electrons,make-up]": [[12.8, 96.2, 4, "80% F 2p"], [12.9, 78.7, 1, "48% F 2p, 31% Ag 4d"], [13.2, 83.7, 1, "98% F 2p"], [13.8, 81.9, 4, "99% F 2p"], [14.3, 85.5, 1, "98% F 2p"], [15.5, 95.1, 2, "100% Ag 4d"], [16.1, 83.0, 1, "57% F 2p, 38% Ag 4d"], [16.1, 94.8, 2, "100% Ag 4d"], [16.7, 87.0, 4, "80% Ag 4d"], [17.7, 89.0, 1, "58% Ag 4d, 38% F 2p"], [34.6, 107.0, 3, "96% F 2s"], [35.1, 105.3, 1, "91% F 2s"], [68.9, 76.5, 6, "100% Ag 4p", "DFT's"], [106.8, 51.7, 2, "100% Ag 4s", "DFT's"], [672.3, 1012.9, 4, "100% F 1s", "DFT's"]], "BEB_cross_section_Å²": {"15 eV": 0.33, "20 eV": 1.68, "30 eV": 3.94, "50 eV": 6.22, "70 eV": 7.1, "100 eV": 7.5, "200 eV": 6.82, "500 eV": 4.51, "1000 eV": 2.87}, "its_peak": {"eV": 108, "Å²": 7.51}, "BEB_rate_coefficient_for_Maxwellian_electrons_m³_per_s": {"kT = 2 eV": 4.8e-17, "kT = 3 eV": 6.2e-16, "kT = 5 eV": 5.7e-15, "kT = 10 eV": 3.8e-14}, "agreement": "Its first level, at 12.67 eV, is 2% above ωB97M-V's vertical ionisation energy. Its peak is 22% above that on Hartree–Fock's levels, and its rate at kT = 3 eV is 87% above theirs."}, "in_ωB97M-V": {"dipole_moment_D": 0.01, "mean_polarisability_Å³": 5.2}, "atoms_in_ωB97X-D3(BJ)_Å": "Ag 0.000 0.000 0.000; F -0.881 1.067 1.311; F 0.881 -1.070 -1.309", "run_times": ["ωB97X-D3(BJ) relaxations of a neutral species, with its vibrations, and its single points in four functionals and with spin–orbit coupling, and its ions at that structure, its Hartree–Fock orbitals and its dipole in small fields, in PySCF (3 atoms): 367 s on 4 vCPUs (AMD EPYC).", "ωB97X-D3(BJ) single points of a neutral and its cation, with the neutral's Hartree–Fock orbitals and G0W0 levels, in PySCF (3 atoms): 31 s on 4 vCPUs (AMD EPYC)."]}